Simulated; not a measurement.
{"formula": "C13H17NO4S", "space_group": "P2_1", "property": "effective masses", "method": {"name": "r²SCAN+rVV10 without spin–orbit coupling or phonons, as the bare bands' conductivity masses, averaged over each edge's carriers at 300 K", "program": "The DFT code and BoltzTraP2 26.3.1"}, "notes": ["A carrier's mass is the harmonic mean over directions.", "The distance to the next band is the least at one k-point, among the states within 0.1 eV of the edge.", "A density-of-states mass gives the effective density of states at 300 K, and can lie under the conductivity mass where a band isn't parabolic.", "Values are capped at 50 mₑ. A heavier mass is only rough, and the interpolation's noise can make it far too light.", "Coordinates of k are in the reciprocal axes of the conventional cell.", "The remaining notes are on the crystal's structure and ground state.", "In a crystal of molecules, the gap in r²SCAN+rVV10 was typically 35 to 45% narrower than by G₀W₀ in our tests."], "structure": {"cell": {"a": 8.61, "b": 8.773, "c": 9.468, "beta": 115.36}, "sites": [["C", "2a", 0.0218, 0.0038, 0.1223], ["C", "2a", 0.0962, 0.9606, 0.0235], ["C", "2a", 0.1249, 0.057, 0.2726], ["C", "2a", 0.1324, 0.6403, 0.3889], ["C", "2a", 0.1498, 0.4766, 0.4435], ["C", "2a", 0.2551, 0.4135, 0.0578], ["C", "2a", 0.2739, 0.9669, 0.0783], ["C", "2a", 0.3021, 0.0591, 0.326], ["C", "2a", 0.3281, 0.4251, 0.5544], ["C", "2a", 0.3528, 0.3432, 0.7024], ["C", "2a", 0.3794, 0.0123, 0.2303], ["C", "2a", 0.4296, 0.5, 0.7112], ["C", "2a", 0.4623, 0.2032, 0.7585], ["H", "2a", 0.0194, 0.9186, 0.9067], ["H", "2a", 0.0105, 0.6588, 0.2872], ["H", "2a", 0.0657, 0.0919, 0.3482], ["H", "2a", 0.0592, 0.4592, 0.4946], ["H", "2a", 0.1039, 0.4021, 0.3411], ["H", "2a", 0.2056, 0.2983, 0.0548], ["H", "2a", 0.2386, 0.3435, 0.7243], ["H", "2a", 0.2376, 0.6795, 0.3625], ["H", "2a", 0.2632, 0.4732, 0.1619], ["H", "2a", 0.2688, 0.5886, 0.8108], ["H", "2a", 0.33, 0.9314, 0.0008], ["H", "2a", 0.3818, 0.0949, 0.4448], ["H", "2a", 0.3828, 0.4082, 0.0608], ["H", "2a", 0.388, 0.1016, 0.7037], ["H", "2a", 0.4078, 0.3853, 0.4989], ["H", "2a", 0.4272, 0.7089, 0.2691], ["H", "2a", 0.5108, 0.1893, 0.8851], ["O", "2a", 0.121, 0.7425, 0.5061], ["O", "2a", 0.1507, 0.4954, 0.9186], ["O", "2a", 0.2334, 0.8808, 0.7438], ["O", "2a", 0.4248, 0.8163, 0.6159], ["N", "2a", 0.3488, 0.6208, 0.7618], ["S", "2a", 0.2911, 0.776, 0.6607]], "relaxed_in": "r²SCAN+rVV10", "starting_structure": "a measured one from the Crystallography Open Database"}, "values": {"electron_mass_mₑ": 25, "electron_masses_by_direction_mₑ": {"at 6° from a": 17, "along b": 20, "at 6° from the normal to the ab plane": "over 50"}, "electron_density_of_states_mass_mₑ": 12, "effective_density_of_conduction_states_at_300_K_per_cm3": 1.1e+21, "conduction_bottom_at": "zone-boundary point k = (0.5, 0, 0)", "distance_to_the_next_conduction_band_eV": 0.0, "hole_mass_mₑ": 30, "hole_masses_by_direction_mₑ": {"along b": 15, "at 8° from [101]": 34, "at 2° from [10−1]": "over 50"}, "hole_density_of_states_mass_mₑ": 13, "effective_density_of_valence_states_at_300_K_per_cm3": 1.1e+21, "valence_top_at": "zone-boundary point k = (0, 0, 0.5)", "distance_to_the_next_valence_band_eV": 0.0}, "ground_state": {"method": "r²SCAN+rVV10", "program": "dft", "energy_above_hull_meV_per_atom": 227, "magnetic_order": "none"}, "notes_on_the_results": {"notes": ["Electrons, whose edge lies at the zone-boundary point k = (0.5, 0, 0): 17.1 mₑ at 6° from a, 20.0 along b and 91 at 6° from the normal to the ab plane, with a harmonic mean of 25.1. Their density-of-states mass, with all bands and valleys, is 12.4 mₑ. At the edge's own wavevector, the next band lies 0.08 eV higher. Among the states within 0.1 eV of the edge, that vertical distance falls to zero.", "Holes, whose edge lies at the zone-boundary point k = (0, 0, 0.5): 15.3 mₑ along b, 33.8 at 8° from [101] and 170 at 2° from [10−1], with a harmonic mean of 29.8. Their density-of-states mass, with all bands and valleys, is 12.6 mₑ. At the edge's own wavevector, the next band lies 0.10 eV lower. Among the states within 0.1 eV of the edge, that vertical distance falls to zero.", "The remaining notes are on the crystal's structure and ground state.", "Its volume ends 5% smaller than in the measured structure from which it began. The calculation leaves out thermal and zero-point expansion."], "on_the_method": {"known_error": "We have no test on crystals of molecules or on bands as narrow as its electrons' and holes', whose masses depend strongly on the functional, and whose real carriers often hop as small polarons."}}, "run_times": {"this_property": ["r²SCAN+rVV10 single point with band energies, 5 runs (72 atoms, 16 k-points): from 16 s (bands at 32 k-points) to 3.4 min (bands at 320 k-points) on 16 vCPUs, summing to 8.0 min.", "BoltzTraP2, band interpolation and Boltzmann transport (72 atoms, 6 bands, 106 irreducible k-points): 4 s on 4 vCPUs (AMD EPYC).", "Together these used 2.1 vCPU-hours."]}}